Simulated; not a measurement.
{"molecule": "GeMe3(NHMe)", "what": "How trimethyl(methylamino)germane ionises, takes up an electron and breaks into ions, in the gas", "formula": "C4H13GeN", "ligands": {"Me": "methyl", "NHMe": "methylamido"}, "about": "Each species is calculated as one molecule in vacuum, in its lowest form found. Molecules are chosen to fill series, and some have never been made.", "series": ["The ions of MMe3(NHMe), in the gas", "The ions of Ge(NHMe)X3, in the gas", "The ions of GeMe3X, in the gas", "The ions of GeMe₄₋ₙ(NHMe)ₙ, in the gas", "Ions by the loss of Me from MMe3(NHMe), in the gas", "Ions by the loss of X from Ge(NHMe)X3, in the gas", "Ions by the loss of Me from GeMe3X, in the gas", "Ions by the loss of NHMe from MMe3(NHMe), in the gas", "Ions by the loss of NHMe from Ge(NHMe)X3, in the gas", "Ions by the loss of X from GeMe3X, in the gas"], "method": {"program": "PySCF 2.15.1, with density fitting. Our own code converges most of its orbitals, by direct minimisation, moves the atoms, and does some of its sums in a faster order.", "structures": "Relaxed in ωB97X-D3(BJ) and def2-TZVP (def2-SVP on C and H past 12 atoms), with core potentials beyond Kr, and with diffuse s and p functions for an anion. Differences of its forces gave the harmonic vibrations. Hirshfeld's charges and spins rest on spherical, spin-restricted Hartree–Fock atoms in their ground configurations, with fractional fillings.", "search": "A neutral's shapes, conformers and spins were searched with the learned potential OrbMol-v2, and then with DFT. Each ion was relaxed in its likely spins, first in def2-SVP, from the neutral's structure, from forms that the potential proposed and, with up to 8 atoms, from stretched and bent ones. It's the lowest form that any start reached, even if its bonds changed. Other isomers weren't searched for, and may lie lower.", "energies": "Differences of single points on those structures, with all electrons and scalar relativity (X2C), in x2c-TZVPPall with diffuse s, p and d functions (on H, x2c-TZVPall with a diffuse s). Each electronic state is the lowest found in ωB97X-D3(BJ), and the other methods start from it. Open shells are unrestricted, and so is a singlet where that was found to lower it. The main method is ωB97M-V, whose VV10 term is added after convergence, and B2GP-PLYP is a double hybrid. Each species has the spin that is lowest in ωB97M-V, unless all three other functionals put another lower. PBE0, and r²SCAN more so, tend to spread a hole or an extra electron too widely, which makes such ions too stable. An anion counts only if it holds its electron, in ωB97M-V and at its own structure, since the energy of one that doesn't depends on the basis.", "CCSD(T)": "On BHandHLYP's determinant of the same state, in x2c-QZVPPall with diffuse s to f functions (on H, x2c-TZVPPall with diffuse s and p). The empty orbitals are cut to the natural ones with fillings over about 10⁻⁴, and MP2 adds the rest. The valence is correlated, with the outer core of groups 1 to 12 and the filled d shell of groups 13 and 14. It isn't extrapolated to a complete basis.", "shared_terms": "Every method's value includes the same spin–orbit shift, from two-component X2C with Boettger's screening, in a split-valence basis, with 30% exact and 70% non-collinear Slater exchange, whose spin part is scaled where a transition metal's spin would otherwise change. In tests that scaling itself lowered a state by up to 0.14 eV (2% of an ionisation energy), and which states had it isn't recorded. The shift can also miss much of a degenerate level's lowering, which matters most in small radicals of heavy metals. Adiabatic values and thresholds are for 0 K, with the same unscaled zero-point energies. Vertical ones have none. An affinity is positive where the anion lies below the neutral.", "neutrals_whose_search_was_refined_in_PBE0-D3(BJ)_in_dft": ["GeMe3(NHMe)", "CH3", "GeMe3", "NHMe"]}, "checks_against_measurements": ["On 58 measured vertical ionisation energies of main-group molecules (all closed-shell, and mostly halides, hydrides and organics), ωB97M-V is off by a mean of 0.14 eV (1.3%), which passes the limit of 3% that was set beforehand, as do its trends. It had no case like this one, so this counts as unchecked.", "On 34 measured adiabatic ionisation energies of main-group molecules (mostly small hydrides, halides and alkyls, and none of Ga, In, Sn or Zn), ωB97M-V is off by a mean of 0.16 eV (1.6%), which passes the limit of 3% that was set beforehand, as do its trends. It had no case like this one, so this counts as unchecked.", "On 16 measured thresholds of dissociative ionisation (of halomethanes, three hydrides and three carbonyls), ωB97M-V is off by a mean of 0.25 eV (2.1%), which passes the limit of 3% that was set beforehand, as do its trends. It had no case like this one, so this counts as unchecked.", "Vertical affinities and the other thresholds have no check of their own."], "check_of_the_search": "120 of these molecules, of up to 25 atoms, were drawn at random and calculated again from other starts, with twice the search. Of 63 main-group ones, 59 kept their ionisation energies and adiabatic affinity within 0.05 eV (about 0.5% of an ionisation energy), and in 1 a value changed by over 0.2 eV or only one search found the ion. Of 57 with a transition metal, 54 kept their ionisation energies and adiabatic affinity within 0.05 eV (about 0.5% of an ionisation energy), and in none a value changed by over 0.2 eV or only one search found the ion.", "check_in_a_second_code": "Psi4 1.11 repeated ωB97M-V's single points for 56 small molecules drawn at random, from its own first guess and with no search for the electronic state. Of 99 adiabatic ionisation energies and affinities, 88 agree within 0.02 eV (about 0.2% of an ionisation energy, or 1% of an affinity), and 9 differ by over 0.1 eV. In 8 of those Psi4's total energies are the higher, as they would be if it stopped in a higher state. The median difference is 0.3 meV. ", "ionisation": {"vertical_ionisation_energy": {"eV": {"ωB97M-V": 8.36, "PBE0-D3(BJ)": 8.14, "r²SCAN-D4": 8.01, "B2GP-PLYP-D3(BJ)": 8.35, "CCSD(T)": 8.43}, "agreement": "They agree on its sign, and span 0.42 eV (5% of ωB97M-V's).", "of_which_eV": {"spin–orbit": 0.0}}, "adiabatic_ionisation_energy": {"eV": {"ωB97M-V": 7.69, "PBE0-D3(BJ)": 7.52, "r²SCAN-D4": 7.43, "B2GP-PLYP-D3(BJ)": 7.68, "CCSD(T)": 7.8}, "agreement": "They agree on its sign, and span 0.37 eV (5% of ωB97M-V's).", "of_which_eV": {"zero-point": -0.03, "spin–orbit": 0.0}}, "the_ion's_relaxation_from_the_neutral's_structure_in_ωB97M-V_eV": -0.65, "the_orbital_that_is_emptied_in_ωB97M-V": {"percent_on": {"N 2p": 72, "C 2p": 12, "H 1s": 10}, "rms_radius_Å": 1.6, "without_that_electron_it_is_a": "doublet"}}, "attachment": {"notes": ["At the neutral's structure, GeMe3(NHMe)⁻ isn't bound in these calculations, so no vertical affinity is given.", "No form of GeMe3(NHMe)⁻ was found that holds its electron and lies less than 1 eV above GeMe3(NHMe), in ωB97X-D3(BJ) and without zero-point energy."]}, "breaking": {"a_threshold_is": "The least energy that an electron has to bring, for two parts at rest in their lowest forms. An ion can appear later than that, since no barrier or rate of breaking is calculated, and attachment happens only at the molecule's resonances, which aren't calculated either. A negative threshold means that the step gives out energy. To break a bond into neutrals or an ion pair, an electron usually has to excite the molecule first, which can take several eV more than the energy given. Only the breaks that are listed were calculated, and another, such as one within a ligand or the loss of H2 or HX, may need less.", "breaks": [{"parts": [{"species": "GeMe2(NHMe)", "name": "dimethyl(methylamido)germanium", "spins": {"GeMe2(NHMe)": "doublet", "GeMe2(NHMe)⁺": "singlet", "GeMe2(NHMe)⁻": "singlet"}, "in_ωB97M-V_eV": {"adiabatic ionisation energy": 5.76, "adiabatic electron affinity": 1.27}}, {"species": "CH3", "name": "methyl radical", "spins": {"CH3": "doublet", "CH3⁺": "singlet", "CH3⁻": "singlet"}, "in_ωB97M-V_eV": {"adiabatic ionisation energy": 9.74, "adiabatic electron affinity": 0.05}}], "thresholds": [{"bond dissociation energy at 0 K": "GeMe3(NHMe) → GeMe2(NHMe) + CH3", "eV": {"ωB97M-V": 3.31, "PBE0-D3(BJ)": 3.19, "r²SCAN-D4": 2.99, "B2GP-PLYP-D3(BJ)": 3.26, "CCSD(T)": 3.35}, "agreement": "They agree on its sign, and span 0.36 eV (11% of ωB97M-V's).", "of_which_eV": {"zero-point": -0.2, "spin–orbit": 0.0}}, {"dissociative ionisation": "e⁻ + GeMe3(NHMe) → GeMe2(NHMe)⁺ + CH3 + 2 e⁻", "eV": {"ωB97M-V": 9.07, "PBE0-D3(BJ)": 8.98, "r²SCAN-D4": 8.86, "B2GP-PLYP-D3(BJ)": 8.98, "CCSD(T)": 9.12}, "agreement": "They agree on its sign, and span 0.26 eV (3% of ωB97M-V's).", "of_which_eV": {"zero-point": -0.15, "spin–orbit": 0.0}, "dissociation_energy_of_GeMe3(NHMe)⁺_into_these_in_ωB97M-V_eV": 1.39}, {"dissociative ionisation": "e⁻ + GeMe3(NHMe) → GeMe2(NHMe) + CH3⁺ + 2 e⁻", "eV": {"ωB97M-V": 13.05, "PBE0-D3(BJ)": 13.18, "r²SCAN-D4": 13.14, "B2GP-PLYP-D3(BJ)": 13.03, "CCSD(T)": 13.16}, "agreement": "They agree on its sign, and span 0.15 eV (1% of ωB97M-V's).", "of_which_eV": {"zero-point": -0.16, "spin–orbit": 0.0}, "dissociation_energy_of_GeMe3(NHMe)⁺_into_these_in_ωB97M-V_eV": 5.36}, {"dissociative attachment": "e⁻ + GeMe3(NHMe) → GeMe2(NHMe)⁻ + CH3", "eV": {"ωB97M-V": 2.04, "PBE0-D3(BJ)": 2.07, "r²SCAN-D4": 1.85, "B2GP-PLYP-D3(BJ)": 2.07, "CCSD(T)": 2.05}, "agreement": "They agree on its sign, and span 0.22 eV (11% of ωB97M-V's).", "of_which_eV": {"zero-point": -0.28, "spin–orbit": 0.0}}, {"dissociative attachment": "e⁻ + GeMe3(NHMe) → GeMe2(NHMe) + CH3⁻", "eV": {"ωB97M-V": 3.26, "PBE0-D3(BJ)": 3.27, "r²SCAN-D4": 3.12, "B2GP-PLYP-D3(BJ)": 3.31, "CCSD(T)": 3.3}, "agreement": "They agree on its sign, and span 0.19 eV (6% of ωB97M-V's).", "of_which_eV": {"zero-point": -0.23, "spin–orbit": 0.0}}, {"ion pair": "e⁻ + GeMe3(NHMe) → GeMe2(NHMe)⁺ + CH3⁻ + e⁻", "eV": {"ωB97M-V": 9.02, "PBE0-D3(BJ)": 9.05, "r²SCAN-D4": 8.99, "B2GP-PLYP-D3(BJ)": 9.03, "CCSD(T)": 9.06}, "agreement": "They agree on its sign, and span 0.07 eV (1% of ωB97M-V's).", "of_which_eV": {"zero-point": -0.18, "spin–orbit": 0.0}}]}, {"parts": [{"species": "GeMe3", "name": "trimethylgermanium", "spins": {"GeMe3": "doublet", "GeMe3⁺": "singlet", "GeMe3⁻": "singlet"}, "in_ωB97M-V_eV": {"adiabatic ionisation energy": 6.23, "adiabatic electron affinity": 1.22}}, {"species": "NHMe", "name": "methylaminyl radical", "spins": {"NHMe": "doublet", "NHMe⁺": "singlet", "NHMe⁻": "singlet"}, "in_ωB97M-V_eV": {"adiabatic ionisation energy, to NHMe⁺ (rearranged)": 5.94, "adiabatic electron affinity": 0.39}, "notes": ["NHMe⁺ has 1 stretched or broken C–H bond (2.00 Å) and 1 new N–H contact at a bonding distance (1.02 Å).", "In the search's def2-SVP, the lowest form with the neutral's bonds is a triplet 3.9 eV higher, which may not be a minimum."]}], "thresholds": [{"bond dissociation energy at 0 K": "GeMe3(NHMe) → GeMe3 + NHMe", "eV": {"ωB97M-V": 3.48, "PBE0-D3(BJ)": 3.34, "r²SCAN-D4": 3.21, "B2GP-PLYP-D3(BJ)": 3.51, "CCSD(T)": 3.58}, "agreement": "They agree on its sign, and span 0.37 eV (11% of ωB97M-V's).", "of_which_eV": {"zero-point": -0.16, "spin–orbit": 0.0}}, {"dissociative ionisation": "e⁻ + GeMe3(NHMe) → GeMe3⁺ + NHMe + 2 e⁻", "eV": {"ωB97M-V": 9.71, "PBE0-D3(BJ)": 9.6, "r²SCAN-D4": 9.57, "B2GP-PLYP-D3(BJ)": 9.76, "CCSD(T)": 9.91}, "agreement": "They agree on its sign, and span 0.34 eV (4% of ωB97M-V's).", "of_which_eV": {"zero-point": -0.17, "spin–orbit": 0.0}, "dissociation_energy_of_GeMe3(NHMe)⁺_into_these_in_ωB97M-V_eV": 2.03}, {"dissociative ionisation": "e⁻ + GeMe3(NHMe) → GeMe3 + NHMe⁺ (rearranged) + 2 e⁻", "eV": {"ωB97M-V": 9.42, "PBE0-D3(BJ)": 9.44, "r²SCAN-D4": 9.4, "B2GP-PLYP-D3(BJ)": 9.46, "CCSD(T)": 9.54}, "agreement": "They agree on its sign, and span 0.14 eV (1% of ωB97M-V's).", "of_which_eV": {"zero-point": -0.02, "spin–orbit": 0.0}, "dissociation_energy_of_GeMe3(NHMe)⁺_into_these_in_ωB97M-V_eV": 1.74}, {"dissociative attachment": "e⁻ + GeMe3(NHMe) → GeMe3⁻ + NHMe", "eV": {"ωB97M-V": 2.26, "PBE0-D3(BJ)": 2.24, "r²SCAN-D4": 2.08, "B2GP-PLYP-D3(BJ)": 2.35, "CCSD(T)": 2.32}, "agreement": "They agree on its sign, and span 0.27 eV (12% of ωB97M-V's).", "of_which_eV": {"zero-point": -0.24, "spin–orbit": 0.0}}, {"dissociative attachment": "e⁻ + GeMe3(NHMe) → GeMe3 + NHMe⁻", "eV": {"ωB97M-V": 3.09, "PBE0-D3(BJ)": 3.07, "r²SCAN-D4": 2.96, "B2GP-PLYP-D3(BJ)": 3.15, "CCSD(T)": 3.15}, "agreement": "They agree on its sign, and span 0.19 eV (6% of ωB97M-V's).", "of_which_eV": {"zero-point": -0.22, "spin–orbit": 0.0}}, {"ion pair": "e⁻ + GeMe3(NHMe) → GeMe3⁻ + NHMe⁺ (rearranged) + e⁻", "eV": {"ωB97M-V": 8.2, "PBE0-D3(BJ)": 8.34, "r²SCAN-D4": 8.27, "B2GP-PLYP-D3(BJ)": 8.3, "CCSD(T)": 8.28}, "agreement": "They agree on its sign, and span 0.14 eV (2% of ωB97M-V's).", "of_which_eV": {"zero-point": -0.09, "spin–orbit": 0.0}}]}], "notes": ["In ωB97M-V the lowest dissociative ionisation here is e⁻ + GeMe3(NHMe) → GeMe2(NHMe)⁺ + CH3 + 2 e⁻, at 9.07 eV. It's the lowest in the other methods too.", "In ωB97M-V the lowest dissociative attachment here is e⁻ + GeMe3(NHMe) → GeMe2(NHMe)⁻ + CH3, at 2.04 eV. It's the lowest in the other methods too."]}, "structures": [{"species": "GeMe3(NHMe)", "spin": "singlet", "in_ωB97X-D3(BJ)": {"parts": [{"part": "Ge", "count": 1, "Hirshfeld_charge_e": 0.44}, {"part": "Me", "count": 2, "distances_Å": {"Ge–C": 1.957}, "Hirshfeld_charge_e": -0.1}, {"part": "Me", "count": 1, "distances_Å": {"Ge–C": 1.947}, "Hirshfeld_charge_e": -0.09}, {"part": "NHMe", "count": 1, "distances_Å": {"Ge–N": 1.849}, "Hirshfeld_charge_e": -0.16}], "angles_degrees": {"C–Ge–C": [109, 111, 112], "C–Ge–N": [106, 107, 112]}, "zero_point_energy_eV": 4.479, "atoms_Å": "Ge 0.000 0.000 0.000; C 0.086 0.343 -1.925; H -0.924 0.489 -2.339; H 0.557 -0.501 -2.452; H 0.674 1.250 -2.133; C -0.953 -1.660 0.356; H -0.996 -1.853 1.438; H -1.982 -1.606 -0.031; H -0.451 -2.511 -0.130; C -0.837 1.518 0.889; H -0.876 1.349 1.975; H -1.863 1.664 0.517; H -0.274 2.444 0.701; C 2.672 0.838 0.478; N 1.686 -0.203 0.732; H 2.247 1.820 0.741; H 3.563 0.698 1.112; H 3.016 0.901 -0.575; H 2.074 -1.125 0.581"}}, {"species": "GeMe3(NHMe)⁺", "spin": "doublet", "⟨S²⟩_in_ωB97M-V": 0.75, "starts_relaxed": {"by the learned potential": 24, "by DFT": 3}, "in_ωB97X-D3(BJ)": {"parts": [{"part": "Ge", "count": 1, "Hirshfeld_charge_e": 0.51, "Hirshfeld_spin": 0.03}, {"part": "Me", "count": 3, "distances_Å": {"Ge–C": 1.931}, "Hirshfeld_charge_e": 0.01, "Hirshfeld_spin": 0.02}, {"part": "NHMe", "count": 1, "distances_Å": {"Ge–N": 1.995}, "Hirshfeld_charge_e": 0.46, "Hirshfeld_spin": 0.93}], "angles_degrees": {"C–Ge–C": [115, 117], "C–Ge–N": [101, 102]}, "zero_point_energy_eV": 4.452, "atoms_Å": "Ge 0.000 0.000 0.000; C 0.239 0.397 -1.874; H -0.756 0.544 -2.322; H 0.733 -0.434 -2.399; H 0.817 1.320 -2.022; C -0.731 -1.729 0.427; H -0.673 -1.931 1.507; H -1.793 -1.748 0.138; H -0.217 -2.529 -0.126; C -0.594 1.481 1.087; H -0.550 1.233 2.157; H -1.641 1.698 0.826; H -0.003 2.387 0.894; C 2.898 0.823 0.503; N 1.893 -0.187 0.601; H 2.497 1.742 0.058; H 3.315 1.031 1.508; H 3.745 0.442 -0.102; H 2.222 -1.058 1.020"}}], "run_times": ["ωB97X-D3(BJ) relaxations of a neutral species, with its vibrations, and its single points in four functionals and with spin–orbit coupling, and its ions at that structure, its Hartree–Fock orbitals and its dipole in small fields, in PySCF (19 atoms): 536 s on 8 vCPUs (AMD EPYC).", "CCSD(T) in a quadruple-zeta basis, in PySCF, 3 runs (19 atoms): 371 to 2,492 s each on 32 vCPUs (AMD EPYC).", "search over the ions' shapes, conformers and spins, with the learned potential OrbMol-v2, 5 runs (4 to 19 atoms): 24 to 76 s each on 4 vCPUs (AMD EPYC).", "ωB97X-D3(BJ) relaxations of a cation, with its vibrations, and its single points in four functionals and with spin–orbit coupling, in PySCF (19 atoms): 1,225 s on 8 vCPUs (AMD EPYC).", "ωB97X-D3(BJ) relaxations of an anion, in PySCF (19 atoms): 313 s on 8 vCPUs (AMD EPYC).", "search over shapes, conformers and spins, with the learned potential OrbMol-v2 (15 atoms): 25 s on 4 vCPUs (AMD EPYC).", "ωB97X-D3(BJ) relaxations of a neutral species, with its vibrations, and its single points in four functionals and with spin–orbit coupling, and its ions at that structure, its Hartree–Fock orbitals and its dipole in small fields, in PySCF, 4 runs (4 to 15 atoms): 35 to 645 s each on 4 vCPUs (AMD EPYC).", "CCSD(T) in a quadruple-zeta basis, in PySCF, 12 runs (13 to 15 atoms): 97 to 1,908 s each on 16 vCPUs (AMD EPYC, Intel Xeon).", "ωB97X-D3(BJ) relaxations of a cation, with its vibrations, and its single points in four functionals and with spin–orbit coupling, in PySCF, 4 runs (4 to 15 atoms): 17 to 520 s each on 4 vCPUs (AMD EPYC).", "ωB97X-D3(BJ) relaxations of an anion, with its vibrations, and its single points in four functionals and with spin–orbit coupling, in PySCF, 4 runs (4 to 15 atoms): 29 to 633 s each on 4 vCPUs (AMD EPYC).", "CCSD(T) in a quadruple-zeta basis, in PySCF, 6 runs (4 to 6 atoms): 9 to 38 s each on 4 vCPUs (AMD EPYC)."]}